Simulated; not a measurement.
{"formula": "CaMgSi", "space_group": "Pnma", "property": "sound speeds, the Debye temperature, and rough estimates of the thermal conductivity", "method": {"name": "Christoffel's equation for sound, starting from the crystal as relaxed in optB88-vdW", "program": "VASP 6.6.1", "run_in": "optB88-vdW", "by_quantity": ["Debye temperature, longitudinal speed of sound, transverse speed of sound: optB88-vdW, from the elastic constants"], "in_general": "The elastic constants, from strained cells in the ground state's own method, give the speeds and the Debye temperature. Cahill's model gives the conductivity of a glass, and Slack's formula a rough one for the crystal, with no scattering calculated and the anharmonicity guessed from Poisson's ratio. In our test on 51 measured crystals, with r²SCAN's elastic constants, Slack's was typically off by a factor of 2.6, either way. The ground state's own program gives the stresses. Our own scripts fit the elastic constants to them, and apply the published formulas."}, "structure": {"cell": {"a": 7.434, "b": 4.41, "c": 8.271}, "sites": [["Ca", "4c", 0.0197, 0.25, 0.1802], ["Mg", "4c", 0.1442, 0.25, 0.5634], ["Si", "4c", 0.2692, 0.25, 0.8846]], "relaxed_in": "optB88-vdW", "starting_structure": "a measured one from the Crystallography Open Database"}, "values": {"longitudinal_sound_speed_of_a_polycrystal_in_km/s": 6.9, "shear_sound_speed_of_a_polycrystal_in_km/s": 4.29, "Debye_mean_of_the_sound_speeds_in_km/s": 4.72, "highest_sound_speed_in_any_direction_in_km/s": 7.28, "lowest_sound_speed_in_any_direction_in_km/s": 3.84, "acoustic_impedance_of_a_polycrystal_in_MRayl": 15.6, "Debye_temperature_from_the_elastic_constants_in_K": 497, "least_lattice_thermal_conductivity_at_300_K_by_Cahill's_model_in_W/(m_K)": 0.93, "lattice_thermal_conductivity_at_300_K_by_Slack's_formula_in_W/(m_K)": null}, "notes_on_the_results": {"notes": ["Sound, from the elastic constants by VASP's optB88-vdW: in a polycrystal 6.90 km/s lengthwise and 4.29 in shear, from a bulk modulus of 52.3 GPa, a shear modulus of 41.7 GPa and a density of 2.26 g/cm³. Its acoustic impedance is 15.6 MRayl.", "The three waves' speeds in km/s are 6.92, 4.36 and 4.19 along a; 7.09, 4.66 and 4.36 along b; 6.37, 4.66 and 4.19 along c. Over all directions they range from 3.84 to 7.28.", "Debye temperature: 497 K, from a mean speed of 4.72 km/s, which is over the single crystal's directions and weights the slowest waves most.", "Cahill's model gives 0.93 W/(m K) at 300 K for the conductivity that its lattice would have as a glass, which is roughly the least that it could have.", "In optB88-vdW it is a metal, whose electrons carry and scatter heat, so Slack's estimate is left out."]}, "run_times": {"this_calculation": ["The learned potential PET-OMat, finite-difference Hessian to precondition DFT's relaxation, 6 runs (12 atoms): 8 to 12 s each on 4 vCPUs, summing to 62 s.", "VASP, optB88-vdW relaxation in a fixed cell for the elastic constants, 6 runs (12 atoms, 728 k-points, 3 steps): 18 to 24 min each on 16 vCPUs (Intel Xeon), summing to 2.1 h.", "Together these used 34 vCPU-hours."]}}